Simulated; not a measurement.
{"formula": "Ni20Sn3B6", "space_group": "Fm-3m", "property": "optical response and colour of a metal", "method": {"name": "r²SCAN", "program": "dft", "known_error": "In our tests on 21 metals, its reflectance near 633 nm missed the measured one by 4 percentage points in the median, but by 19 to 28 in copper, TiN and AuAl₂, and in an earlier test by 38 in VN."}, "notes": ["The spectrum is that of independent particles, without local fields or spin–orbit coupling. The free electrons' damping isn't calculated, but taken as 0.1 eV. The transitions between bands are smeared by 0.1 eV, and their lifetimes, which would smooth peaks and dips, are left out.", "A reflectance is a flat surface's at normal incidence, and the colour is that of its mirror reflection in daylight. They and ε are means over polarisations. The film is free-standing and has that mean ε, and the sunlight is AM1.5G. The sphere is far smaller than the wavelength, and a value for a range is a mean over photon energy. The dip is the lowest clear local minimum from 390 to 750 nm, and its place is only rough.", "The lowest plasmon is taken as the first energy at which ε₁ rises through zero with an ε₂ under 2, or under 5 if that zero is sharp. The strongest peak of energy loss can lie far higher. Over 8 eV ε₁ often grazes zero, so the plasmon can be many eV wide, and another zero could have counted. Its energy hasn't been tested against measurement."], "values": {"unscreened_plasma_energy_of_free_electrons_eV": 2.48, "lowest_plasmon_eV": 19.21, "interband_onset_eV": null, "reflectance_percent": {"450 nm": 45, "550 nm": 48, "633 nm": 54, "650 nm": 55}, "permittivity_at_633_nm": {"ε1": -3.0, "ε2": 16}, "dip_in_reflectance": {"wavelength_nm": 480, "reflectance_percent": 43}, "interband_ε2": {"0.5 eV": 69, "0.75 eV": 63, "1 eV": 37, "1.25 eV": 24, "1.5 eV": 21, "2 eV": 15, "3 eV": 14, "5 eV": 7.7}, "plasmonic_quality_−ε1/ε2_at_633_nm": 0.19, "colour_CIELAB": {"L*": 75, "a*": 3, "b*": 4, "C*": 5}, "sunlight_absorbed_by_an_opaque_piece_percent": 42, "daylight_through_a_10_nm_film_percent": 31, "absorption_of_a_small_sphere_in_water_um2_per_um3": {"400 to 700 nm": 17, "700 to 1350 nm": 5.9}, "mean_interband_ε2_from_800_to_2500_nm": 42}, "structure": {"cell": {"a": 10.579}, "sites": [["Ni", "32f", 0.3855, 0.3855, 0.3855], ["Ni", "48h", 0, 0.1707, 0.1707], ["Sn", "4a", 0, 0, 0], ["Sn", "8c", 0.25, 0.25, 0.25], ["B", "24e", 0.2754, 0, 0]], "relaxed_in": "r²SCAN", "starting_structure": "a measured one from the Crystallography Open Database"}, "ground_state": {"method": "r²SCAN", "program": "dft", "energy_above_hull_meV_per_atom": 11, "magnetic_order": "none"}, "notes_on_the_results": {"notes": ["The DFT code found the electrons' ground state again for the spectrum, with its own PAW datasets, at the structure that an earlier build had relaxed. The spectrum's ε₁ includes, at each photon energy, the part from the empty bands above those that are summed, and from the atoms' cores where their datasets allow that.", "The mean ε₁ first rises through zero at 2.22 eV, but with an ε₂ of 14 that is too damped to count as a plasmon. The lowest zero that is sharp, or has little loss, is the plasmon at 19.21 eV.", "Up to 8 eV, the mean ε₂ of the transitions between bands has a local peak of 9.6 at 5.5 eV. It is already over 1 at 0.3 eV, the lowest energy that is looked at, so no onset is given. A clear window, in which it stays under 1 just above the plasmon, is looked for only where the plasmon lies under 5 eV.", "The absorption of a small sphere of it in water has no strong, clear peak between 0.5 and 5 eV, but rises to 45 μm² per μm³ by 5 eV. The sphere's plasmon needs ε₁ near −3.5 and a small ε₂."]}, "run_times": {"this_property": ["r²SCAN single point with independent-particle optics (29 atoms, 6×6×6 k-mesh, 201 empty bands, k·p interpolation between the k-points): 41 s on 16 vCPUs (Intel Xeon)."]}}